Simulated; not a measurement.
{"formula": "PbMoO4", "space_group": "I4_1/a", "property": "the elastic constants, and the bulk, shear and Young's moduli", "method": {"name": "small strains, starting from the crystal as relaxed in r²SCAN+D3", "program": "our DFT code", "run_in": "r²SCAN+D3", "as_run": ["Our DFT code strained the relaxed crystal, in r²SCAN+D3."], "in_general": "The cell is strained slightly along each independent direction, its atoms are relaxed, and the elastic constants are read from the stresses, in the ground state's own method and magnetic order. The moduli are Hill's means for a dense polycrystal at 0 K. They say how a perfect crystal gives at first, and nothing of when it yields or breaks. Our DFT code, VASP or ABINIT gives the forces and stresses, and our own scripts fit the constants to them. Outside our DFT code they also relax the atoms, and they correct VASP's stress for its cutoff."}, "notes": ["Our DFT code strained the relaxed crystal, in r²SCAN+D3."], "caution": "Some of these results are doubtful; see the notes after them.", "structure": {"origin_choice": 2, "cell": {"a": 5.434, "c": 11.989}, "sites": [["Pb", "4a", 0, 0.25, 0.125], ["Mo", "4b", 0, 0.25, 0.625], ["O", "16f", 0.1403, 0.0167, 0.7068]], "relaxed_in": "r²SCAN+D3", "starting_structure": "a measured one from the Crystallography Open Database"}, "values": {"bulk_modulus_in_GPa": 77, "shear_modulus_in_GPa": 27, "Young's_modulus_in_GPa": 73}, "notes_on_the_results": {"notes": ["Elastic constants in GPa (atoms relaxed under strains of about 1%, x along a and y in the plane of a and b): C₁₁ = 116, C₁₂ = 73.0, C₁₃ = 55.0, C₃₃ = 100, C₄₄ = 28.0, C₆₆ = 42.2, C₁₆ = −14.8.", "A polycrystal, by Hill's mean: bulk modulus 76.9 GPa, shear modulus 27.3 GPa, Young's modulus 73.3 GPa, Poisson's ratio 0.34."], "on_the_method": {"caveats": ["D3's coefficients change steeply with this crystal's size, which may have given it a false cell, energy, modulus or magnetic order."]}}, "run_times": {"this_calculation": ["Our DFT code, r²SCAN+D3 relaxation in a fixed cell for the elastic constants, 5 runs (12 atoms, 128 k-points): from 11 s (1 step) to 90 s (6 steps) on 16 vCPUs (Intel Xeon), summing to 4.4 min."]}}